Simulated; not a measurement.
{"formula": "Sr11Sb10", "space_group": "I4/mmm", "property": "Mössbauer parameters", "of": {"nucleus": "121Sb"}, "method": {"name": "r²SCAN+rVV10", "program": "dft", "known_error": "These runs use the DFT code's usual PAW data, as the ground state did."}, "notes": ["The parameters are for atoms at rest. Velocities are for the γ ray of 37.13 keV. The coupling is eQVzz, for the ground level's tabulated quadrupole moment Q of −543 mb (Stone, IAEA, INDC(NDS)-0833, 2021). A site's number counts its element's sites in the structure's order.", "The hyperfine field rests on the calculated magnetic order, leaves out its orbital and dipolar parts, and isn't given as a value. At Sb in Pd₂MnSb it was 15% too large (Phys. Rev. C 13, OSTI 7362589).", "Spin–orbit coupling is left out, which can move the gradients at and beside Sb. In our tests it moved some heavy elements' by next to nothing, and Bi's in Bi₂Se₃ by over half.", "The gradients are those of the magnetic state, whose order, uneven filling of the orbitals or slight distortion can give a site a gradient or an asymmetry that the structure's symmetry forbids.", "The remaining notes are on the crystal's structure and ground state.", "A real form can lie above another if it is made at high pressure or temperature. DFT can also misrank two forms, as r²SCAN puts rutile above anatase, and hcp Co above bcc."], "caution": "Some of these results are doubtful; see the notes after them.", "structure": {"cell": {"a": 12.534, "c": 18.165}, "sites": [["Sr", "4e", 0, 0, 0.3379], ["Sr", "8h", 0.1681, 0.1681, 0], ["Sr", "16n", 0, 0.2518, 0.1886], ["Sr", "16n", 0, 0.3354, 0.3961], ["Sb", "4d", 0, 0.5, 0.25], ["Sb", "4e", 0, 0, 0.1248], ["Sb", "8h", 0.3818, 0.3818, 0], ["Sb", "8i", 0.3512, 0, 0], ["Sb", "16m", 0.2092, 0.2092, 0.3205]], "relaxed_in": "r²SCAN+rVV10", "starting_structure": "a measured one from the Crystallography Open Database"}, "values": {"sites": {"Sb1": {"isomer_shift_mm_per_s": 1.65, "quadrupole_coupling_mm_per_s": -1.56, "Vzz_1e21_V_per_m2": 3.56, "asymmetry": 0, "Vzz_axis": "along c", "contact_hyperfine_field_T": null}, "Sb2": {"isomer_shift_mm_per_s": 1.29, "quadrupole_coupling_mm_per_s": -2.52, "Vzz_1e21_V_per_m2": 5.75, "asymmetry": 0, "Vzz_axis": "along c", "contact_hyperfine_field_T": null}, "Sb3": {"isomer_shift_mm_per_s": -1.38, "quadrupole_coupling_mm_per_s": 8.02, "Vzz_1e21_V_per_m2": -18.3, "asymmetry": 0.3, "Vzz_axis": "along c", "contact_hyperfine_field_T": null}, "Sb4": {"isomer_shift_mm_per_s": 1.23, "quadrupole_coupling_mm_per_s": -2.88, "Vzz_1e21_V_per_m2": 6.56, "asymmetry": 0.54, "Vzz_axis": "along c", "contact_hyperfine_field_T": null}, "Sb5": {"isomer_shift_mm_per_s": 0.23, "quadrupole_coupling_mm_per_s": -17.07, "Vzz_1e21_V_per_m2": 38.9, "asymmetry": 0.47, "Vzz_axis": "towards a neighbouring Sb", "contact_hyperfine_field_T": null}}, "mean_isomer_shift_mm_per_s": 0.36}, "ground_state": {"method": "r²SCAN+rVV10", "program": "dft", "energy_above_hull_meV_per_atom": 14, "magnetic_order": "ferromagnetic", "kind_of_order_is_decided_in_this_method": false}, "notes_on_the_results": {"notes": ["At Sb1 the calculation gives a contact hyperfine field of +0.6 T, counted as positive along the crystal's net spin moment.", "At Sb2 the calculation gives a contact hyperfine field of −0.1 T, counted as positive along the crystal's net spin moment.", "At Sb3, a coarser mesh of k-points changes the quadrupole coupling by 0.56 mm/s.", "At Sb3 the calculation gives a contact hyperfine field of +28.6 T, counted as positive along the crystal's net spin moment.", "At Sb4, a coarser mesh of k-points changes the quadrupole coupling by 0.25 mm/s.", "At Sb4 the calculation gives a contact hyperfine field of +0.8 T, counted as positive along the crystal's net spin moment.", "At Sb5 the calculation gives a contact hyperfine field of +1.9 T, counted as positive along the crystal's net spin moment.", "By Löwdin's projections in the DFT code, Sb3's valence shell holds 1.63 s and 3.41 p electrons, of which the p orbital along the axis of Vzz holds 1.27 electrons, and the two across it 1.07 each on average; Sb4's valence shell holds 1.44 s and 3.96 p electrons, of which the p orbital along the axis of Vzz holds 1.31 electrons, and the two across it 1.33 each on average; Sb5's valence shell holds 1.55 s and 3.75 p electrons, of which the p orbital along the axis of Vzz holds 0.96 electrons, and the two across it 1.39 each on average. These counts move charge from anions to cations, so they compare only between sites with like neighbours, and to about 0.03 electron. In our tests such counts followed large changes of a gradient, but not always those of about 10%. In a few test crystals an s electron was worth about −19 mm/s of shift, and a p electron +1.", "The isomer shift is against InSb, from the density at the nucleus by a straight line that is fitted to the measured shifts of 16 sites. How well it ranks similar crystals hasn't been tested.", "The remaining notes are on the crystal's structure and ground state.", "Another structure of this formula, one built by analogy with a form of Ba₁₁Sb₁₀, in space group Immm, lies 13 meV per atom below the crystal.", "The magnetic order is undecided, since a rougher run with opposed spins, which are slight within the atomic spheres, ended near or below parallel spins and wasn't followed up. DFT often gives a metal weak moments that the real one lacks, so this one's may not be real."]}, "run_times": {"this_property": ["r²SCAN+rVV10 single point with electric field gradients (42 atoms, 75 k-points, spin-polarised): 1.8 min on 16 vCPUs (Intel Xeon).", "r²SCAN+rVV10 single point with electric field gradients on a coarser k-mesh as a check (42 atoms, 3×3×3 k-mesh, spin-polarised): 47 s on 16 vCPUs (Intel Xeon).", "r²SCAN+rVV10 single point (42 atoms, 75 k-points, spin-polarised): 4.1 min on 16 vCPUs (AMD EPYC).", "Together these used 1.8 vCPU-hours."]}}